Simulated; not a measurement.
{"formula": "Nd3TaO7", "space_group": "Cmcm", "property": "orbital make-up of the electronic states", "method": {"name": "r²SCAN, with Löwdin's projections of the states", "program": "our DFT code", "known_error": "In our tests on 61 crystals, our DFT code and VASP agreed within 0.05 eV on a centre and 1 point on a share nine times in ten, but another choice of orbitals often changes a share by 10 to 60% of itself, and typically moves a centre by 0.1 eV, or by 0.3 for an early metal's d and 0.7 for a metal's p."}, "notes": ["Our DFT code projects the states on free atoms' orbitals, made orthogonal by Löwdin's method, and our own script averages over energy, so counts and shares are approximate.", "A shell's centre is the mean energy of the middle 80% of its filled states, over all its element's atoms, and its marks are the means around their 10% and 90% points. Its count includes its share of the bonds, so a formally empty shell has one too.", "What a shell has below the lowest energy that is counted, as in the 2s bands of N, O and F, is left out, so its count can be short.", "Energies are from the valence-band top, and states are counted down to −12 eV. A shell may have gaps between its marks, so its centre is a mean and needn't be a level. Weight in a distant band can pull a mark far out, and the centre too.", "The shares of the highest filled and the lowest empty state are means over any states that are degenerate with them. Those within 0.3 eV can differ, since a flatter band nearby can outweigh that state.", "The rest of the states lies in shells that aren't named, such as most elements' outer s, or in no orbital, as between the atoms. Most metals' empty p shells aren't projected on, so their neighbours' counts and shares take in part of that weight.", "The d shell of Nd is wide enough to take in part of the neighbours' states, so its weight in the filled states can be too high.", "These states are calculated without spin–orbit coupling, which would split Ta 5d.", "The remaining notes are on the crystal's structure and ground state.", "A measured crystal that otherwise matches it is reported with a distortion to a lower symmetry, which the calculated one lacks.", "Nd is calculated as trivalent, with its 4f electrons held in the core, so their moment and levels are left out. Its PAW file is pslibrary's, regenerated with an added f projector that was set by agreement with VASP.", "The gap in r²SCAN is usually too narrow, but the 4f levels that are left out, above all Pr's and Tb's, can really lie inside a wide gap, and make the real one narrower still.", "With spin–orbit coupling a gap in r²SCAN is usually too narrow, so it needn't be nearer the real one than the gap without.", "The ground state's values with spin–orbit coupling are our DFT code's without it, plus the changes that VASP finds in r²SCAN, since our DFT code can't add it with our PAW files that hold 4f electrons in the core."], "caution": "The crystal's structure or ground state is in some doubt; see the notes after the results.", "structure": {"cell": {"a": 7.648, "b": 10.871, "c": 7.702}, "sites": [["Nd", "4a", 0, 0, 0], ["Nd", "8g", 0.2326, 0.2683, 0.25], ["Ta", "4b", 0, 0.5, 0], ["O", "4c", 0, 0.1346, 0.25], ["O", "4c", 0, 0.4433, 0.25], ["O", "4c", 0, 0.8704, 0.25], ["O", "16h", 0.1906, 0.3781, 0.5294]], "relaxed_in": "r²SCAN", "starting_structure": "a calculated one from the Materials Project"}, "values": {"filled_shells": {"Nd 5d": {"electrons_per_atom": 1.2, "centre_eV": -2.39, "lower_mark_eV": -3.9, "upper_mark_eV": -1.0}, "Ta 5d": {"electrons_per_atom": 2.3, "centre_eV": -3.74, "lower_mark_eV": -4.8, "upper_mark_eV": -2.2}, "O 2p": {"electrons_per_atom": 4.9, "centre_eV": -1.97, "lower_mark_eV": -3.9, "upper_mark_eV": -0.6}}, "shares_within_0.3_eV_of_the_valence_band_top_percent": {"O 2p": 94, "Nd 5d": 2, "the rest": 4}, "shares_within_0.3_eV_of_the_conduction_band_bottom_percent": {"Ta 5d": 73, "O 2p": 15, "Nd 5d": 9, "the rest": 3}, "shares_of_the_highest_filled_state_percent": {"O 2p": 96, "Nd 5d": 1, "the rest": 3}, "shares_of_the_lowest_empty_state_percent": {"Ta 5d": 81, "O 2p": 11, "Nd 5d": 6, "the rest": 2}}, "ground_state": {"method": "r²SCAN", "program": "our DFT code", "energy_above_hull_meV_per_atom": 7, "magnetic_order_without_4f_moments": "none"}, "notes_on_the_results": {"notes": ["The remaining notes are on the crystal's structure and ground state.", "The crystal lies 7 meV per atom above another structure of this formula, in space group Pnma.", "The ground state's band edges weren't searched for again with spin–orbit coupling, so its gap with that may be too wide."]}, "run_times": {"this_property": ["Our DFT code, r²SCAN single point with density of states (22 atoms, 4×4×4 k-mesh, 648-point k-mesh for the density of states): 36 s on 16 vCPUs (AMD EPYC)."]}}